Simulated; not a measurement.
{"material": "amorphous Ba₀.₈La₀.₂O₁.₁ on GaN", "family": "amorphous insulators on GaN and silicon carbide", "design": {"channel": "GaN", "host": "Ba", "guest": "La", "share": 0.2, "nitrogen": 0}, "what": "one cell of amorphous Ba₀.₈La₀.₂O₁.₁", "formula": "Ba32La8O44", "method": "Quenched from the melt with the learned potential PET-MAD, which also gave the vibrations, and relaxed with its cell in r²SCAN (our DFT code). The gap with vibrations is from one snapshot, so its difference from the gap at rest is noisy. A gap is at Γ. It passes over one filled level for every 20 anions, and up to as many empty ones that are spread over fewer than ten atoms. Our DFT code is version 0.2.0, and VASP is version 6.6.1, in our patched build r10. PET-MAD gives forces in two ways, as the gradient of its energy and by a quicker direct prediction, which needn't agree with it. This cell was quenched with the gradient, and the glasses in the method's own check against measurements with the direct forces. The optical permittivity is from r²SCAN in VASP.", "check_against_measurements": {"summary": "Barriers for holes were compared with 18 photoemission values from three groups, mostly of simple oxides on GaN. A change of insulator within one group's values was 0.63 eV off, against 1.03 eV for predicting no change, but among the metal oxides alone it was hardly better than predicting no change. Barriers for electrons failed the same check (1.6 eV off, no better than no change), and oxynitrides, the interface's own dipole and the other properties are unchecked.", "properties": {"barrier for holes": {"bar": "missed, with an error in a change of 0.63 eV, where 0.5 was allowed and predicting no change gives 1.03", "least_change_taken_as_resolved": "0.65 eV"}}, "failed": {"barrier for electrons": "an error in a change of 1.63 eV, against a bar of 0.50 and 1.60 for predicting no change"}}, "known_limit": "Against 12 measured cases on GaN and SiC, ten of this method's conduction edges were within about 0.8 eV, as often high as low. MgO's was about 3 eV too low, and that of an oxide of Al and Ti 1.5 eV too high. So a change in the barrier for electrons between insulators was no better than predicting none.", "caveats": ["By our own rule, a cell is partly crystallised if its cations' strongest Bragg peak is over half a perfect crystal's. Glassy ones have 0.15 to 0.4 of it, and some lie between.", "The hybrid's gaps of these glasses can miss those of real films by about 2 eV either way. Silica's is 9.9 eV against a measured 8.9 (Afanas'ev and Stesmans, 2000), and MgO's barriers on GaN are 2.3 eV for holes and 0.1 for electrons, against a measured 1.2 and 2.8 (Supardan and colleagues, 2019)."], "quench_ps": 13.8, "partly_crystallised": false, "density_g_cm3": 5.393, "optical_permittivity_zz": 3.758, "gap_ev": {"r2scan": 2.817, "hse06": 3.708, "dielectric_dependent_pbe0": 4.563, "dielectric_dependent_pbe0_with_vibrations": 4.388}, "cations": {"Ba": {"anions_around": 5.094, "median_bond_angstrom": 2.672}, "La": {"anions_around": 5.0, "median_bond_angstrom": 2.372}}, "largest_force_left_ev_angstrom": 0.032, "structure_from_learned_potential": {"lattice_angstrom": [[12.483, 0.0, 0.0], [0.0, 12.483, 0.0], [0.0, 0.0, 12.483]], "sites_fractional": [["Ba", 0.5188, 0.754, 0.2915], ["O", 0.2679, 0.4289, 0.4202], ["O", 0.4326, 0.8702, 0.8577], ["Ba", 0.9294, 0.6962, 0.299], ["Ba", 0.4518, 0.5535, 0.5044], ["O", 0.1013, 0.9064, 0.6846], ["O", 0.0404, 0.7158, 0.8909], ["O", 0.2899, 0.424, 0.11], ["O", 0.3682, 0.8816, 0.2123], ["O", 0.1344, 0.7014, 0.3563], ["O", 0.2022, 0.7409, 0.115], ["O", 0.2239, 0.9516, 0.945], ["O", 0.46, 0.5592, 0.292], ["O", 0.02, 0.2069, 0.965], ["Ba", 0.0816, 0.0651, 0.8292], ["O", 0.2723, 0.6444, 0.6528], ["O", 0.669, 0.1072, 0.9192], ["Ba", 0.4159, 0.3484, 0.2789], ["Ba", 0.118, 0.7511, 0.5458], ["O", 0.9622, 0.4766, 0.9708], ["Ba", 0.7217, 0.8338, 0.1314], ["La", 0.6829, 0.0756, 0.744], ["La", 0.3636, 0.8145, 0.037], ["Ba", 0.4433, 0.0078, 0.3547], ["Ba", 0.1648, 0.5548, 0.9883], ["O", 0.5265, 0.675, 0.6952], ["Ba", 0.8989, 0.8456, 0.7339], ["O", 0.9013, 0.4717, 0.3303], ["Ba", 0.2488, 0.563, 0.2656], ["O", 0.4088, 0.42, 0.6551], ["O", 0.3479, 0.6441, 0.9389], ["O", 0.5404, 0.7444, 0.0748], ["Ba", 0.8644, 0.5098, 0.5267], ["O", 0.4944, 0.0825, 0.6988], ["O", 0.7261, 0.7419, 0.3318], ["Ba", 0.3453, 0.314, 0.8248], ["Ba", 0.6937, 0.7111, 0.5737], ["O", 0.7672, 0.6282, 0.792], ["Ba", 0.705, 0.5262, 0.2668], ["La", 0.8755, 0.6384, 0.9446], ["O", 0.8111, 0.642, 0.12], ["Ba", 0.6222, 0.7781, 0.8616], ["La", 0.1917, 0.8559, 0.2801], ["Ba", 0.4783, 0.5375, 0.0629], ["O", 0.5476, 0.8584, 0.4681], ["O", 0.2476, 0.1411, 0.7619], ["La", 0.8821, 0.1986, 0.5815], ["O", 0.0751, 0.2518, 0.2253], ["O", 0.9121, 0.714, 0.5454], ["Ba", 0.7336, 0.9284, 0.4304], ["Ba", 0.2093, 0.7858, 0.8065], ["La", 0.3814, 0.0485, 0.8613], ["O", 0.6884, 0.8909, 0.6947], ["Ba", 0.9657, 0.091, 0.296], ["Ba", 0.5789, 0.2644, 0.0036], ["O", 0.1923, 0.4342, 0.8211], ["O", 0.8186, 0.1813, 0.1632], ["O", 0.6419, 0.0014, 0.2687], ["Ba", 0.8471, 0.0795, 0.9952], ["O", 0.0367, 0.156, 0.4779], ["Ba", 0.6639, 0.4573, 0.7374], ["Ba", 0.1833, 0.0582, 0.5698], ["Ba", 0.0509, 0.8598, 0.0366], ["Ba", 0.0772, 0.3433, 0.3968], ["La", 0.4023, 0.5754, 0.7771], ["O", 0.7934, 0.1351, 0.427], ["Ba", 0.5234, 0.2547, 0.5752], ["O", 0.3984, 0.1818, 0.9855], ["O", 0.841, 0.8555, 0.9586], ["O", 0.5081, 0.2, 0.3821], ["O", 0.6086, 0.3507, 0.191], ["O", 0.7093, 0.2522, 0.6649], ["Ba", 0.1968, 0.4587, 0.6154], ["O", 0.0084, 0.896, 0.2354], ["O", 0.5179, 0.4448, 0.8834], ["O", 0.9783, 0.3653, 0.6074], ["Ba", 0.9217, 0.3569, 0.1359], ["Ba", 0.0033, 0.3535, 0.825], ["Ba", 0.4565, 0.876, 0.6374], ["O", 0.6511, 0.5091, 0.5285], ["La", 0.6787, 0.1841, 0.2862], ["O", 0.884, 0.0755, 0.7262], ["O", 0.2564, 0.923, 0.4435], ["Ba", 0.2006, 0.235, 0.0728]]}, "structure_after_r2scan": {"lattice_angstrom": [[12.13, -0.356, -0.105], [-0.356, 12.247, -0.113], [-0.105, -0.113, 12.884]], "sites_fractional": [["Ba", 0.5178, 0.7611, 0.2872], ["O", 0.2873, 0.4224, 0.4187], ["O", 0.4164, 0.883, 0.8583], ["Ba", 0.9317, 0.6838, 0.3172], ["Ba", 0.439, 0.5572, 0.4983], ["O", 0.1013, 0.9107, 0.693], ["O", 0.0267, 0.6917, 0.9051], ["O", 0.2867, 0.4242, 0.0949], ["O", 0.3657, 0.9077, 0.219], ["O", 0.1471, 0.6821, 0.3701], ["O", 0.2175, 0.725, 0.1378], ["O", 0.197, 0.9292, 0.9765], ["O", 0.4691, 0.555, 0.2785], ["O", 0.0323, 0.225, 0.9716], ["Ba", 0.098, 0.0628, 0.8502], ["O", 0.2737, 0.6615, 0.6553], ["O", 0.6334, 0.0973, 0.8814], ["Ba", 0.4282, 0.3444, 0.268], ["Ba", 0.1103, 0.7494, 0.5516], ["O", 0.8294, 0.4264, 0.9277], ["Ba", 0.7338, 0.851, 0.1402], ["La", 0.6896, 0.0875, 0.7136], ["La", 0.3533, 0.8338, 0.0481], ["Ba", 0.451, 0.012, 0.3778], ["Ba", 0.1601, 0.5473, 0.9845], ["O", 0.5265, 0.6988, 0.7058], ["Ba", 0.8982, 0.8478, 0.7596], ["O", 0.8851, 0.4529, 0.3149], ["Ba", 0.2472, 0.5495, 0.2595], ["O", 0.3925, 0.4276, 0.6668], ["O", 0.3337, 0.6494, 0.9362], ["O", 0.5454, 0.7655, 0.0684], ["Ba", 0.8348, 0.4691, 0.5079], ["O", 0.5, 0.0808, 0.6686], ["O", 0.7256, 0.747, 0.314], ["Ba", 0.3314, 0.3288, 0.8411], ["Ba", 0.6957, 0.7043, 0.5899], ["O", 0.7599, 0.6627, 0.7947], ["Ba", 0.707, 0.5302, 0.238], ["La", 0.8538, 0.6158, 0.9424], ["O", 0.8374, 0.6563, 0.1146], ["Ba", 0.6155, 0.8119, 0.8664], ["La", 0.2007, 0.8444, 0.2967], ["Ba", 0.4671, 0.554, 0.0562], ["O", 0.5446, 0.831, 0.4731], ["O", 0.265, 0.1392, 0.7714], ["La", 0.9052, 0.1888, 0.5777], ["O", 0.0845, 0.2522, 0.2265], ["O", 0.9039, 0.6746, 0.5239], ["Ba", 0.7391, 0.9175, 0.4378], ["Ba", 0.2051, 0.7885, 0.8174], ["La", 0.4268, 0.0679, 0.8463], ["O", 0.7256, 0.9091, 0.668], ["Ba", 0.9762, 0.0829, 0.2974], ["Ba", 0.6051, 0.2854, 0.9942], ["O", 0.1668, 0.441, 0.8147], ["O", 0.8228, 0.1571, 0.1567], ["O", 0.6389, 0.9948, 0.2841], ["Ba", 0.8354, 0.0927, 0.9662], ["O", 0.0595, 0.152, 0.479], ["Ba", 0.6721, 0.4604, 0.7558], ["Ba", 0.2027, 0.0606, 0.5849], ["Ba", 0.0312, 0.8325, 0.06], ["Ba", 0.0881, 0.3425, 0.3961], ["La", 0.403, 0.5863, 0.7753], ["O", 0.8113, 0.1317, 0.423], ["Ba", 0.5268, 0.2845, 0.5674], ["O", 0.4133, 0.1972, 0.9784], ["O", 0.8459, 0.8905, 0.9558], ["O", 0.5226, 0.2106, 0.3814], ["O", 0.6217, 0.34, 0.183], ["O", 0.7271, 0.2678, 0.649], ["Ba", 0.1853, 0.462, 0.6231], ["O", 0.0174, 0.883, 0.2594], ["O", 0.5211, 0.4577, 0.8884], ["O", 0.9868, 0.3608, 0.5939], ["Ba", 0.9227, 0.3381, 0.13], ["Ba", 0.9712, 0.335, 0.8164], ["Ba", 0.4291, 0.8601, 0.6223], ["O", 0.6272, 0.4927, 0.5485], ["La", 0.6899, 0.1791, 0.2872], ["O", 0.902, 0.1148, 0.7522], ["O", 0.2667, 0.911, 0.464], ["Ba", 0.2119, 0.2242, 0.0782]]}, "run_times": ["r²SCAN and HSE06 on the channel's crystal in our DFT code (4 atoms): 11 s on 16 vCPUs (Intel Xeon).", "melt and quench of the insulator on the channel with PET-MAD, 10 runs (261 atoms): 665 to 2,372 s each on 16 vCPUs (AMD EPYC, Intel Xeon).", "r²SCAN relaxation of the stack in our DFT code, 10 runs (351 atoms): 612 to 1,919 s each on 16 vCPUs (Intel Xeon).", "melt, quench and vibrations of the glass with PET-MAD, on its energy's gradient, 6 runs (84 atoms): 1,985 to 2,162 s each on 4 vCPUs (AMD EPYC).", "r²SCAN relaxation of the glass in our DFT code, 6 runs (84 atoms): 263 to 929 s each on 16 vCPUs (AMD EPYC, Intel Xeon).", "levels of the glass in our DFT code, once with HSE06 and twice with dielectric-dependent PBE0, 6 runs (84 atoms): 376 to 564 s each on 16 vCPUs (Intel Xeon)."]}